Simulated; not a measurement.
{"formula": "La2Cu7Al", "space_group": "P-4m2", "property": "plasma frequency and Fermi velocity", "method": {"name": "r²SCAN", "program": "The DFT code and BoltzTraP2 26.3.1", "known_error": "In our tests on 28 metals, its plasma frequencies missed the measured ones by 13% in the median and were mostly too high, most of all in the magnets Fe and FeSn, at 1.7 and 2.6 times the measured."}, "notes": ["BoltzTraP2 interpolated the bands from 300 irreducible k-points. The sums over the Fermi surface are at 300 K, without spin–orbit coupling. The plasma frequency is Drude's, unscreened. All electrons are taken to have one mean free path λ, which isn't calculated. Correlations that make electrons heavier are left out."], "structure": {"cell": {"a": 4.141, "c": 10.135}, "sites": [["La", "2g", 0, 0.5, 0.2431], ["Cu", "1a", 0, 0, 0], ["Cu", "1b", 0.5, 0.5, 0], ["Cu", "1c", 0.5, 0.5, 0.5], ["Cu", "2g", 0, 0.5, 0.6329], ["Cu", "2g", 0, 0.5, 0.8747], ["Al", "1d", 0, 0, 0.5]], "relaxed_in": "r²SCAN", "starting_structure": "a calculated one from the Alexandria database"}, "values": {"plasma_frequency_eV": 4.5, "rms_fermi_velocity_1e5_m_per_s": 5.23, "resistivity_times_mean_free_path_1e-16_ohm_m2": 13.4, "lowest_plasma_frequency_eV": 3.18, "highest_plasma_frequency_eV": 5.04, "resistivity_times_mean_free_path_along_best_axis_1e-16_ohm_m2": 10.6, "resistivity_times_mean_free_path_along_worst_axis_1e-16_ohm_m2": 28.0}, "ground_state": {"method": "r²SCAN", "program": "dft", "energy_above_hull_meV_per_atom": 65, "magnetic_order": "none"}, "notes_on_the_results": {"notes": ["The plasma frequency is 5.04 eV in the ab plane and 3.18 along c, with a root mean square of 4.50. On their own k-mesh, these sums have 0.49 states per eV and atom at the Fermi level.", "The resistivity times λ is 10.6 × 10⁻¹⁶ Ω m² in the ab plane and 28.0 along c, with a harmonic mean of 13.4."]}, "run_times": {"this_property": ["r²SCAN single point with band energies (10 atoms, 256 k-points, bands at 56 k-points): 24 s on 4 vCPUs (AMD EPYC).", "r²SCAN single point with band energies, 4 runs (10 atoms, 256 k-points): from 13 s (bands at 126 k-points) to 36 s (bands at 320 k-points) on 16 vCPUs (AMD EPYC), summing to 1.8 min.", "BoltzTraP2, band interpolation and Boltzmann transport, 3 runs (10 atoms, 10 bands): from 4 s (56 irreducible k-points) to 6 s (300 irreducible k-points) on 4 vCPUs (Intel Xeon), summing to 15 s.", "Together these used 31 vCPU-minutes."]}}